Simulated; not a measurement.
{"formula": "Fe0.25Sn0.75Pt3", "space_group": "Pm-3m", "property": "random alloy", "of": {"alloy": "Fe1-xSnxPt3", "x": 0.75}, "method": {"name": "r²SCAN on a special quasirandom cell of 64 atoms, at 0 K and without the entropy of mixing", "program": "The DFT code, and icet 4.0 for the arrangement", "known_error": "We have no test on such alloys, and in our tests on eight alloys of two metals, the mixing energy missed the measured or fitted one by 17 meV per atom on average, and by 48 in Cu–Au."}, "notes": ["In our tests on metals, r²SCAN made strong magnets' moments 14% too large on average, and gave moments to many that have no magnetic order, which can also shift a mixing energy.", "Spin–orbit coupling is left out, though it is strong on Pt, and can change or remove the moments, and with them the order and any gap.", "The cell holds only 4 Fe atoms, so it is a rough stand-in for a random alloy.", "The distances are means over each shared site's 12 nearest atoms."], "caution": "Some of these results are doubtful; see the notes after them.", "values": {"mixing_energy_meV_per_atom": 9.2, "interaction_parameter_eV_per_shared_site": 0.197, "formation_energy_eV_per_atom": -0.36, "net_spin_moment_μB_per_atom": null, "mean_sizes_of_spin_moments_in_atomic_spheres_μB": {"Fe": 3.71, "Pt": 0.08}, "density_g_per_cm3": 17.96, "volume_Å3_per_atom": 15.91, "volume_above_vegards_law_percent": 0.2, "mean_nearest_neighbour_distances_Å": {"Fe–Pt": 2.78, "Sn–Pt": 2.84}}, "structure": {"cell": {"a": 3.993}, "sites": [[{"Fe": 0.25, "Sn": 0.75}, "1a", 0, 0, 0], ["Pt", "3c", 0, 0.5, 0.5]], "relaxed_in": "r²SCAN", "starting_structure": "one between the relaxed FePt3 and Pt3Sn, both begun in the structure of FePt3, which is a measured one from the Crystallography Open Database"}, "ground_state": {"method": "r²SCAN", "program": "dft", "energy_above_hull_meV_per_atom": 9}, "notes_on_the_results": {"notes": ["The mixing energy takes the end members on the cell's own k-points, and would be 9.2 meV per atom with them on their usual meshes. In our tests on small cells of metals, the k-points left errors of up to 4 meV per atom in the mixing energy.", "The cell's spins were started in the antiferromagnetic order that was found for FePt3. No other start was tried, so a lower state may exist, and a real alloy's spins may be disordered. The mixing energy is taken from each end member's own lowest state, which for Pt3Sn has no moments.", "The cell's net moment of 0.17 μB per atom doesn't count as a value, since it depends on how this one arrangement shares the atoms between the two directions of spin.", "The structure is the supercell's average, in FePt3's symmetry, and the atoms lie up to 0.09 Å from its sites. A learned potential took the relaxation's first steps, and DFT finished it.", "The formation energy is relative to grey Sn, ferromagnetic bcc Fe and fcc Pt.", "Another structure of this formula, one from Alexandria in space group P4/mmm, lies 3 meV per atom below the crystal, which counts as a tie, and has nearly the same volume.", "r²SCAN puts grey tin, the reference for Sn, about 0.1 eV per atom too far below white tin, the metal (against the real difference in Mehl et al., arXiv:2010.07168). So a metal's formation energy can be about 0.1 eV too high for each Sn atom, as our fit to measured intermetallics also finds, with a wide scatter. That changes its energy above the hull only where elemental Sn is a competing phase. r²SCAN puts the magnetic metals Cr, Fe and Co too low in energy beside many of their compounds, so one that has been made can seem unstable, most of all where that element is among its competing phases. In our tests, the formation energies of CoSb, Co₂P, Zr₂Co, HfCo₂, FeGe, FeSi and Cr₃Si lay about 0.1 to 0.2 eV per atom above measured ones, but those of Pt's alloys with Cr or Fe (CrPt₃, FePt, FePt₃ and Fe₃Pt) lay about as far below."]}, "run_times": {"this_property": ["r²SCAN single point, 9 runs: from 4 s (4 atoms, 686 k-points, light settings) to 11 s (8 atoms, 432 k-points, spin-polarised, light settings) on 4 vCPUs, summing to 79 s.", "r²SCAN single point, 3 runs (spin-polarised): from 13 s (16 atoms, 256 k-points, light settings) to 81 s (16 atoms, 864 k-points) on 16 vCPUs, summing to 2.0 min.", "r²SCAN relaxation (4 atoms, 686 k-points, spin-polarised, 5 steps): 7 s on 4 vCPUs (AMD EPYC).", "r²SCAN relaxation, 3 runs (spin-polarised, 5 steps): from 15 s (4 atoms, 3,456 k-points) to 44 s (8 atoms, 300 k-points) on 16 vCPUs, summing to 90 s.", "r²SCAN single point (4 atoms, 686 k-points, spin-polarised, light settings): 10 s on 4 vCPUs (AMD EPYC).", "r²SCAN single point with band energies (8 atoms, 1,728 k-points, bands at 175 k-points, spin-polarised): 30 s on 16 vCPUs (AMD EPYC).", "r²SCAN single point with density of states (8 atoms, 144 k-points, 1,152-point k-mesh for the density of states, spin-polarised): 19 s on 4 vCPUs (AMD EPYC).", "r²SCAN+SOC single point with density of states (8 atoms, 144 k-points, 1,152-point k-mesh for the density of states): 2.0 min on 16 vCPUs (Intel Xeon).", "The learned potential PET-MAD, first guess at the structure, which DFT may not use (4 atoms): 9 s on 4 vCPUs (AMD EPYC).", "r²SCAN single point, 6 runs: from 5 s (4 atoms, 686 k-points, light settings) to 29 s (8 atoms, 1,000 k-points, spin-polarised) on 4 vCPUs (AMD EPYC), summing to 61 s.", "r²SCAN single point (64 atoms, 5×5×5 k-mesh, spin-polarised): 12 min on 16 vCPUs (AMD EPYC).", "r²SCAN relaxation, 2 runs (4 atoms): 8 s (9×9×9 k-mesh, 5 steps) and 14 s (3,456 k-points, 4 steps) on 4 vCPUs (AMD EPYC).", "r²SCAN relaxation (64 atoms, 48 k-points, spin-polarised, 4 steps): 6.0 min on 16 vCPUs (AMD EPYC).", "r²SCAN single point with band energies (4 atoms, 686 k-points, bands at 140 k-points): 9 s on 4 vCPUs (AMD EPYC).", "The learned potential PET-OMat, relaxations of the shaken end members, with the choice of their supercell (64 atoms): 23 s on 4 vCPUs (AMD EPYC).", "icet and the learned potential PET-OMat, search for a special quasirandom structure, and its relaxation to start DFT from (64 atoms): 26 s on 4 vCPUs (AMD EPYC).", "Together these used 6.8 vCPU-hours.", "Of these, the runs added for a random alloy's supercell (methods run: r²SCAN, a learned potential) used 6.3 vCPU-hours.", "A calculation may also rest on runs that weren't added for it.", "Its runs, timed or not, include those on its pure end members."]}}